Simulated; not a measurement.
{"title": "A matched pair for the selective deposition of HfO₂: HfCl₄, with BuPO₃H₂ as the inhibitor, on TaN(100) and on SiO₂", "precursor": "HfCl₄ [hafnium tetrachloride]", "inhibitor": "BuPO₃H₂ [butylphosphonic acid]", "co-reactant": "H₂O [water]", "series": ["Selective deposition: HfCl₄ [hafnium tetrachloride], after BuPO₃H₂ [butylphosphonic acid], on two surfaces. The first is each member in turn, and the second is amorphous SiO₂ with 4.1 OH per nm²", "Selective deposition: HfCl₄ [hafnium tetrachloride], after each inhibitor, on two surfaces. The first is bare cubic TaN(100), distorted, and the second is amorphous SiO₂ with 4.1 OH per nm²"], "method": "Plane-wave PAW DFT, on periodic slabs. Learned potentials quenched any glass and proposed the poses and paths, and r²SCAN+rVV10 refined the lowest, so it gives the structures, bond lengths and charges. The other functionals' energies are single points on those structures, with hybrids only where the slab has a gap. A lower pose or path may exist, and only a few sorts of first reaction were searched. On a layer those were up to three sorts at what is left of the surface, and one attack on the inhibitor.", "known_errors": "Such calculations failed our test of whether they predict a measured selectivity. A kinetic rule, which we fixed beforehand, turned their energies into a call of growth on one surface, on the other, or with no selectivity. It was right for 22 of 50 published cases (44%), where always saying “no selectivity” is right for 25. Of the 25 selective cases it got 6 and had 3 backwards, and it called 9 of the other 25 selective. Where all the functionals agreed it was right for 19 of 38. On 24 further cases it got 11, as does that same guess. This tests the slabs, the energies and that rule together, and says nothing of any one energy's accuracy. The simpler comparisons of rates that are given here weren't tested themselves, and neither they nor the methods' agreement should be read as a forecast of whether or where a film grows. Each surface is one small, ideal patch, which is taken to stay as it is. A rate is that of the most reactive site that was found, however scarce, so a face with few such sites can seem as reactive as one with many. Steps, grain boundaries, dirt, later reactions, the precursor's decomposition in the gas and the growth of nuclei are left out, so a ratio of first steps' rates isn't a film's selectivity. This method's transition states missed our check against measurements: r²SCAN+rVV10 put 18 of 19, mostly of small molecules on silicon and metals, lower against the gas than experiments do, and was off by 0.38 eV on average (76% of their mean size, or 3.7 decades in a rate at 250 °C), and rev-vdW-DF2 by 0.30 eV (59%). A second check judged r²SCAN+rVV10's mean errors by pass marks that we fixed beforehand. Its measurements are mostly of small molecules, and its desorptions mostly of weakly bound ones, near 200 K. The 55 free-energy barriers to desorption from metals were 22% off, mostly too high, which passes, but is no better than guessing one value for all (rev-vdW-DF2 was 30% off, mostly too low, and misses). Without Au and Ag r²SCAN+rVV10's error is 32%, which would miss. The 31 on bare oxides and graphite were 18% off, which passes (rev-vdW-DF2 was 29% off, and misses). The 20 prefactors of desorption were 1.5 decades off, mostly too high, which only just passes, but is no better than guessing one value for all. The 16 free-energy barriers to a first reaction on metals were 26% off, mostly too low, which misses (rev-vdW-DF2 was 26% off, mostly too low, and misses). The 14 free-energy barriers to a layer's decomposition on metals were 51% off, mostly too high, which misses, and is no better than guessing one value for all (rev-vdW-DF2 was 50% off, and misses). The worst was four times too high, in a perfect layer that left its fragments no free site, and 3 more layers gave no value. The 10 chances that a precursor reacts at a collision were 4.2 decades off, too high in 8, which misses, and is no better than guessing one value for all (rev-vdW-DF2 was 4.0 decades off, too high in 8, and misses). About half of those references are our estimates from the dose that saturates a face, whereas the calculation is for its best site. The 12 chances that H₂ or CH₄ reacts at a collision with a metal were 1.6 decades off, too high in 12, which passes (rev-vdW-DF2 was 1.0 decades off, too high in 10, and passes). The 43 full layers' densities were 27% off, which misses. On metals the outcome was right for 42 of 43 molecules that react on heating, and 18 of 27 that leave whole, which misses. Another 5 of its slowest cases hadn't ended. No rate was checked for a precursor of Mo, Ru or Hf, on a native oxide, or for any precursor on a layer. The TaN(100) slab isn't in its lowest form. The values here count from the slab as it was prepared, unless they say otherwise. We didn't test whether a state has taken a lower form. Our TaN(100) has only three planes, which may be too few. The SiO₂ slab isn't in its lowest form. The values here count from the slab as it was prepared, unless they say otherwise.", "definitions": "Energies are electronic ones, in eV, with no zero-point term. A binding energy, a top and a reaction energy count from the surface and the molecule apart, and are negative where they lie lower. A reaction's top is its highest saddle, or what stands in for one, and its products may lie higher still. Its barrier is that top above the whole molecule's bound state, as it's given. No barrier was searched between that state and the gas or a path's start, so the desorption barrier is taken as the binding's size. A reaction's values are those of the site where its path was followed, and its product may lie lower at another. A table of the fastest reaction's rates takes each method's own fastest at each temperature. But on a layer each reaction's way in from the gas was followed too, and gives the top where it's the harder step. A layer's loss counts from the intact layer, with any co-reactant apart. It's that of one of the better-held molecules, so a weaker one may go sooner, and the last ones later. A method that has no value for it is given r²SCAN+rVV10's in the fates. Those and the uptakes are a freshly dosed layer's, before any co-reactant. A star marks what is bound to the surface, and ·H a molecule or ligand that has taken up a hydrogen.", "rates": {"about": "Rates are by transition-state theory, from each named method's energies on r²SCAN+rVV10's structures, with a value for each temperature. The spread is the range of the methods' logarithms. rev-vdW-DF2 and optB88-vdW are close kin, so their agreement shows little. Gases are ideal, with their translation, rigid rotation, symmetry number and spin. Calculated vibrations are r²SCAN+rVV10's harmonic ones, of the whole molecule and of the surface's light atoms that it engages. A small imaginary one counts as real, and any under 50 cm⁻¹ is raised to that. Vibrations from the clean face are r²SCAN+rVV10's harmonic ones for the same sort of state without the inhibitor, so they leave out any entropy that crowding takes. Estimated vibrations come from a rule of ours, which turns a gas's rigid motions into soft vibrations and is fitted to calculated ones, so their prefactors are only typical ones. On 919 calculated states, most of them outside that fit, it misses the free energy's thermal part by 12% on average (about 13-fold in a rate at 280 °C), and by far more with bulky ligands, so it's shifted to match a like calculated state where there is one. Every site is taken to cover 0.2 nm², to match the calculated one, to ignore its neighbours and to trap each molecule that strikes it while it's empty. Desorption follows from that by detailed balance. “At once” marks a constant over kT/h, about 10¹³ s⁻¹, where this theory fails and no spread is given. A reaction's rate is how fast an unreacted site is converted for good, if that were its only reaction. A product can fall back until its by-product leaves, or until a further step uses it up, which is assumed to take a second. Only the time that a site spends unreacted is counted, so a rate can exceed that step's. A reaction with no barrier, whose product lies below the bound molecule, is taken straight from the gas, with no wait as that molecule, so its rate is an upper limit. A layer's group that leaves as a molecule counts as lost only once it's in the gas. An H atom that splits off an arriving molecule on a metal is assumed not to return. The rate includes the wait for a molecule, so it can't exceed the collisions, and methods that all reach that limit may still differ on the barrier. Tunnelling, other conformers and a weakly bound molecule's free gliding are left out, so the spread isn't the whole error. These are single steps on an ideal face, and not rates of growth.", "celsius": [150, 250, 350], "pressures_Pa": {"precursor": 10, "inhibitor": 100, "co-reactant": 100}}, "surfaces": {"TaN(100)": {"is": "bare cubic TaN(100), distorted", "note": "Real cubic TaN has vacancies. This perfect, thin slab distorts, which lifts one top N in four and lowers the energy by about 0.17 eV for each top Ta. That pattern is this cell's, not a measured one, and an adsorbate can change it.", "work_function_eV": {"r²SCAN+rVV10": 3.34}}, "SiO₂": {"is": "amorphous SiO₂ with 4.1 OH per nm²", "note": "This is one patch of 1.5 nm² of one glass, whose sites differ from each other and from other patches'. It has strained small rings, and hollows about 5 Å deep.", "slab's_band_edges_from_the_vacuum_eV": {"r²SCAN+rVV10": {"highest_filled": -8.15, "lowest_empty": -1.93}, "HSE06-D3(BJ)": {"highest_filled": -9.09, "lowest_empty": -1.75}}}}, "precursor_on_the_clean_surfaces": {"TaN(100)": {"whole_molecule": {"held_by": "1 bond between its Hf and the face's N and 4 bonds between its Cl and the face's Ta", "shortest_distances_Å": {"its Hf to the face's N": 2.07, "its Cl to the face's Ta": 2.53}, "its_most_stretched_bond": "Hf–Cl, by 9%", "bader_charge_of_the_bound_molecule_e": -0.74, "binding_energy_eV": {"r²SCAN+rVV10": -4.22, "rev-vdW-DF2": -3.62, "optB88-vdW": -3.67, "spread": "0.60 eV (14%)"}, "vibrations": "calculated", "desorption": {"log10_prefactor_per_second_at_250_C": 18.7, "log10_rate_constant_per_second": {"r²SCAN+rVV10": [-30.2, -20.8, -14.5], "rev-vdW-DF2": [-23.0, -15.0, -9.6], "optB88-vdW": [-23.7, -15.5, -10.1], "spread": [7.2, 5.8, 4.9]}}}, "fastest_reaction_by_r²SCAN+rVV10_at_250_C": {"equation": "HfCl₄ → HfCl₃* + Cl*", "doubts": ["Some of these results are doubtful; see the notes after them."], "sort": "scission of its Hf–Cl bond", "lengths_at_its_top_Å": {"Hf–Cl, parting": 3.65}, "bader_charge_of_the_gas's_atoms_at_its_end_e": -0.91, "reaction_energy_eV": {"r²SCAN+rVV10": -3.59, "rev-vdW-DF2": -2.85, "optB88-vdW": -3.05, "spread": "0.74 eV (21%)"}, "vibrations": "calculated", "log10_prefactor_per_second_at_250_C": 13.0, "notes_on_the_results": {"doubts": ["An approximate top stands in for its transition state, so its rate is rough. By r²SCAN+rVV10 at 250 °C its product mostly falls back, so its rate rests on the assumed further step, and would be higher if that is quicker.", "Its saddle is DFT's version of a proposed path's top, and wasn't joined to the reactants and the product, so a higher one may lie on the way.", "Its reaction energy is that of a lower form of the product, to which no way was calculated."]}}}, "SiO₂": {"whole_molecule": {"held_by": "2 bonds between its Hf and the face's O and 2 hydrogen bonds between its Cl and the face's H", "shortest_distances_Å": {"its Hf to the face's O": 2.32, "its Cl to the face's H": 2.36}, "its_most_stretched_bond": "Hf–Cl, by 6%", "bader_charge_of_the_bound_molecule_e": -0.04, "binding_energy_eV": {"r²SCAN+rVV10": -1.32, "rev-vdW-DF2": -1.03, "optB88-vdW": -1.28, "HSE06-D3(BJ)": -1.36, "ωB97M-V": -1.44, "spread": "0.41 eV (31%)"}, "vibrations": "calculated", "desorption": {"log10_prefactor_per_second_at_250_C": 17.4, "log10_rate_constant_per_second": {"r²SCAN+rVV10": [3.0, 5.7, 7.6], "rev-vdW-DF2": [6.4, 8.5, 9.9], "optB88-vdW": [3.5, 6.2, 8.0], "HSE06-D3(BJ)": [2.5, 5.4, 7.3], "ωB97M-V": [1.6, 4.6, 6.7], "spread": [4.8, 3.9, 3.2]}}}, "fastest_reaction_by_r²SCAN+rVV10_at_250_C": {"equation": "O–H* + HfCl₄ → O–HfCl₃* + HCl", "sort": "exchange of its Cl with the face's O–H", "lengths_at_its_top_Å": {"O–H, parting": 1.39, "H–Cl, forming": 1.43, "Hf–O, forming": 2.1}, "reaction_energy_with_the_by_product_in_the_gas_eV": {"r²SCAN+rVV10": -0.56, "rev-vdW-DF2": -0.43, "optB88-vdW": -0.59, "HSE06-D3(BJ)": -0.66, "ωB97M-V": -0.67, "spread": "0.24 eV (43%)"}, "desorption_barrier_of_the_by_product_eV": {"r²SCAN+rVV10": 0.5, "rev-vdW-DF2": 0.4, "optB88-vdW": 0.49, "HSE06-D3(BJ)": 0.43, "ωB97M-V": 0.49, "spread": "0.10 eV (20%)"}, "vibrations": "calculated", "log10_prefactor_per_second_at_250_C": 12.5}}}, "inhibitor_on_the_clean_surfaces": {"TaN(100)": {"doubts": ["Some of these results are doubtful; see the notes after them."], "whole_molecule": {"held_by": "1 bond between its P and the face's N and 3 bonds between its O and the face's Ta", "shortest_distances_Å": {"its P to the face's N": 1.68, "its O to the face's Ta": 2.16}, "its_most_stretched_bond": "P–O, by 18%", "bader_charge_of_the_bound_molecule_e": -0.05, "binding_energy_eV": {"r²SCAN+rVV10": -2.79, "rev-vdW-DF2": -2.43, "optB88-vdW": -2.55, "spread": "0.36 eV (13%)"}, "vibrations": "calculated", "desorption": {"log10_prefactor_per_second_at_250_C": 20.6, "log10_rate_constant_per_second": {"r²SCAN+rVV10": [-11.5, -5.3, -1.2], "rev-vdW-DF2": [-7.2, -1.8, 1.8], "optB88-vdW": [-8.6, -3.0, 0.8], "spread": [4.3, 3.5, 3.0]}}}, "fastest_reaction_by_r²SCAN+rVV10_at_250_C": {"equation": "BuPO₃H₂ → O₂P(OH)Bu* + H*, by O–H scission, with the H going to the face's N", "doubts": ["Some of these results are doubtful; see the notes after them."], "sort": "scission of its O–H bond at the face's N", "bader_charge_of_the_gas's_atoms_at_its_end_e": -0.42, "reaction_energy_eV": {"r²SCAN+rVV10": -3.99, "rev-vdW-DF2": -3.46, "optB88-vdW": -3.71, "spread": "0.53 eV (13%)"}, "vibrations": "calculated", "notes_on_the_results": {"doubts": ["No barrier was found on the path to its product, so its rate is an upper limit.", "Its reaction energy is that of a lower form of the product, to which no way was calculated."]}}, "other_reactions": [{"equation": "BuPO₃H₂ → O₂P(OH)Bu* + H*, by O–H scission, on the face's metal atoms", "r²SCAN+rVV10": {"reaction_energy_eV": -4.66}}], "notes_on_the_results": {"doubts": ["The bound molecule's P has become five-fold, by a covalent bond to the face's N. The binding includes that addition, and no barrier to it was searched for.", "The single point of the bound molecule has a force of 0.17 eV/Å, where the run that made its structure had 0.02. That run had no spin, and the single point has moments."]}}, "SiO₂": {"whole_molecule": {"held_by": "2 hydrogen bonds between its O and the face's H and 2 hydrogen bonds between its H and the face's O", "shortest_distances_Å": {"its O to the face's H": 1.61, "its H to the face's O": 1.77}, "bader_charge_of_the_bound_molecule_e": 0.02, "binding_energy_eV": {"r²SCAN+rVV10": -1.62, "rev-vdW-DF2": -1.52, "optB88-vdW": -1.73, "HSE06-D3(BJ)": -1.7, "ωB97M-V": -1.57, "spread": "0.21 eV (13%)"}, "vibrations": "calculated", "desorption": {"log10_prefactor_per_second_at_250_C": 20.7, "log10_rate_constant_per_second": {"r²SCAN+rVV10": [2.3, 5.8, 8.2], "rev-vdW-DF2": [3.5, 6.8, 9.0], "optB88-vdW": [1.0, 4.8, 7.3], "HSE06-D3(BJ)": [1.3, 5.0, 7.5], "ωB97M-V": [2.9, 6.3, 8.6], "spread": [2.5, 2.0, 1.7]}}}, "fastest_reaction_by_r²SCAN+rVV10_at_250_C": {"equation": "OH* + BuPO₃H₂ → O₂P(OH)Bu* + H₂O", "sort": "condensation of its O–H with the face's O–H group", "lengths_at_its_top_Å": {"O–H, parting": 1.57, "Si–O, parting": 2.0, "H–O, forming": 1.0, "Si–O, forming": 1.71}, "reaction_energy_with_the_by_product_in_the_gas_eV": {"r²SCAN+rVV10": -0.85, "rev-vdW-DF2": -0.8, "optB88-vdW": -0.96, "HSE06-D3(BJ)": -0.97, "ωB97M-V": -0.88, "spread": "0.17 eV (20%)"}, "the_same_with_the_product_settled_to_a_lower_form_which_the_rates_do_not_use_eV": {"r²SCAN+rVV10": -1.06, "rev-vdW-DF2": -1.01, "optB88-vdW": -1.19, "HSE06-D3(BJ)": -1.18, "ωB97M-V": -1.04, "spread": "0.18 eV (17%)"}, "desorption_barrier_of_the_by_product_eV": {"r²SCAN+rVV10": 0.46, "rev-vdW-DF2": 0.36, "optB88-vdW": 0.41, "HSE06-D3(BJ)": 0.38, "ωB97M-V": 0.41, "spread": "0.10 eV (22%)"}, "vibrations": "calculated", "log10_prefactor_per_second_at_250_C": 12.1}, "other_reactions": [{"equation": "BuPO₃H₂ → O₂P(OH)Bu* + H*, by O–H scission, opening one of the face's Si–O bonds", "doubts": ["Some of these results are doubtful; see the notes after them."], "r²SCAN+rVV10": {"reaction_energy_eV": -1.45}, "notes_on_the_results": {"doubts": ["At 250 °C its product mostly falls back.", "Its top has no imaginary vibration among the atoms that were moved, so it's very flat, or needs more of the face to move.", "Its reaction energy is that of a lower form of the product, to which no way was calculated."]}}]}}, "inhibitor_layers": {"TaN(100)": {"form": "a layer of PC₄H₁₀O₃ from BuPO₃H₂, held by O–Ta bonds (BuPO₃H₂ → PC₄H₁₀O₃* + ½ H₂)", "doubts": ["Some of these results are doubtful; see the notes after them."], "molecules_in_the_cell": 8, "molecules_per_nm2": 5.2, "height_Å": 8.1, "bonds_to_the_face": {"O–Ta": {"for_each_molecule": 2.0, "mean_Å": 2.13}}, "share_of_the_face_hidden_from_above": 1.0, "widest_opening_from_above_Å": 0.0, "widest_opening_with_one_missing_Å": 1.0, "energy_of_adding_the_first_eV": {"r²SCAN+rVV10": -4.09, "rev-vdW-DF2": -3.64, "optB88-vdW": -3.84, "spread": "0.45 eV (11%)"}, "loss_by_heat": {"equation": "C₄H₁₀O₃P* → C₄H₁₀O₂P* + O*", "doubts": ["An acid's layer on a metal may also decompose by C–H scission, which wasn't searched, and so may go far sooner than this.", "Some of these results are doubtful; see the notes after them."], "reaction_energy_eV": {"r²SCAN+rVV10": 1.21, "rev-vdW-DF2": 1.05, "optB88-vdW": 1.0, "spread": "0.21 eV (17%)"}, "vibrations": "calculated and estimated", "notes_on_the_results": {"doubts": ["By r²SCAN+rVV10 at 250 °C its product mostly falls back, so its rate of crossing is an upper limit on its decomposing by this path.", "In C₄H₁₀O₃P* → C₄H₁₀O₂P* + O* nothing was followed to the gas. Its products were reached by no joined path, and may still lie far above their lowest places. So the molecule may decompose nearly as fast as it crosses that top."]}}, "loss_by_H₂O": {"equation": "C₄H₁₀O₃P* + H₂O → BuPO₃H₂ + OH*", "doubts": ["Some of these results are doubtful; see the notes after them."], "note": "In r²SCAN+rVV10 its top is crossed far faster than this, and the rate is set by the escape of what leaves.", "vibrations": "calculated", "notes_on_the_results": {"doubts": ["Bonds other than its own changed too, and the energies include that.", "At the end of the path of C₄H₁₀O₃P* + H₂O → BuPO₃H₂ + OH*, what should leave has given a proton back to the co-reactant. So that state isn't the equation's products, and no energy is given for those on the surface."]}}, "notes_on_the_results": {"doubts": ["The program warned of the clean slab (uncompensated moments).", "The single point of the cell with 4 molecules lies 0.06 eV below its relaxation's last energy, so the two are in unlike electronic states.", "The single point of the cell with 5 molecules lies 0.05 eV below its relaxation's last energy, so the two are in unlike electronic states.", "The program warned of the cell with 5 molecules (changed order).", "The program warned of the cell with 9 molecules (density in vacuum).", "The metal is weakly magnetic at some coverages and not at others, which may be the functional's or the k-mesh's doing."]}}, "SiO₂": {"form": "a layer of PC₄H₁₀O₃ from BuPO₃H₂, held by O–Si bonds, in place of some of the face's OH (BuPO₃H₂ + OH* → PC₄H₁₀O₃* + H₂O)", "molecules_in_the_cell": 5, "molecules_per_nm2": 3.4, "height_Å": 6.0, "bonds_to_the_face": {"O–Si": {"for_each_molecule": 1.0, "mean_Å": 1.62}}, "hydrogen_bonds": {"the face's O–H to its O": {"for_each_molecule": 0.2, "mean_Å": 1.59}, "its O–H to the face's O": {"for_each_molecule": 0.2, "mean_Å": 1.89}}, "share_of_the_face_hidden_from_above": 0.88, "widest_opening_from_above_Å": 2.2, "widest_opening_with_one_missing_Å": 2.9, "face's_protons_left_in_the_cell": {"O–H": 1}, "energy_of_adding_the_first_eV": {"r²SCAN+rVV10": -1.03, "rev-vdW-DF2": -1.0, "optB88-vdW": -1.17, "HSE06-D3(BJ)": -1.16, "ωB97M-V": -1.01, "spread": "0.17 eV (17%)"}, "loss_by_heat": {"equation": "C₄H₁₀O₃P* + H* → BuPO₃H₂", "doubts": ["Some of these results are doubtful; see the notes after them."], "note": "In r²SCAN+rVV10 its top is crossed far faster than this, and the rate is set by the escape of what leaves.", "reaction_energy_with_the_by_product_in_the_gas_eV": {"r²SCAN+rVV10": 3.76, "rev-vdW-DF2": 3.46, "optB88-vdW": 3.73, "HSE06-D3(BJ)": 3.72, "ωB97M-V": 3.72, "spread": "0.30 eV (8%)"}, "vibrations": "calculated", "notes_on_the_results": {"doubts": ["The layer is crowded, in that its weakest molecule gains 0.4 eV less than a lone one in r²SCAN+rVV10. Any one molecule's loss can relieve that, so a fast loss may only thin the layer.", "At the end of the path of C₄H₁₀O₃P* + H* → BuPO₃H₂, what should leave has given a proton away, and is still bonded to the face's Si. So that state isn't the equation's products, and no energy is given for those on the surface."]}}, "loss_by_H₂O": {"equation": "C₄H₁₀O₃P* + H₂O → BuPO₃H₂ + OH*", "doubts": ["Some of these results are doubtful; see the notes after them."], "vibrations": "calculated", "notes_on_the_results": {"doubts": ["One of its bonds parts where no saddle was located, so its saddle is that of another stage.", "The layer is crowded, in that its weakest molecule gains 0.4 eV less than a lone one in r²SCAN+rVV10. Any one molecule's loss can relieve that, so a fast loss may only thin the layer."]}}}}, "precursor_on_a_full_layer": {"TaN(100)": {"whole_molecule": {"held_by": "no bond or hydrogen bond, going by distances", "shortest_distances_Å": {"its Hf to an inhibitor's H": 3.21}, "height_of_its_Hf_above_the_undisturbed_layer's_highest_heavy_atom_Å": 1.6, "bader_charge_of_the_bound_molecule_e": -0.09, "binding_energy_eV": {"r²SCAN+rVV10": -0.53, "optB88-vdW": -0.62}, "vibrations": "estimated", "desorption": {"log10_prefactor_per_second_at_250_C": 16.5, "log10_rate_constant_per_second": {"r²SCAN+rVV10": [11.5, 12.5, "at once"], "optB88-vdW": [10.5, 11.6, 12.4]}}}}, "SiO₂": {"doubts": ["Some of these results are doubtful; see the notes after them."], "whole_molecule": {"held_by": "bonding of its Hf to an inhibitor's O and hydrogen bonding of its Cl to an inhibitor's H", "shortest_distances_Å": {"its Cl to an inhibitor's H": 2.11, "its Hf to an inhibitor's O": 2.06}, "height_of_its_Hf_above_the_undisturbed_layer's_highest_heavy_atom_Å": -3.4, "bader_charge_of_the_bound_molecule_e": -0.12, "binding_energy_eV": {"r²SCAN+rVV10": -2.01, "rev-vdW-DF2": -1.62, "optB88-vdW": -1.96, "HSE06-D3(BJ)": -2.02, "ωB97M-V": -2.24, "spread": "0.62 eV (31%)"}, "vibrations": "estimated", "desorption": {"log10_prefactor_per_second_at_250_C": 17.2, "log10_rate_constant_per_second": {"r²SCAN+rVV10": [-6.1, -1.7, 1.4], "rev-vdW-DF2": [-1.5, 2.1, 4.5], "optB88-vdW": [-5.5, -1.2, 1.8], "HSE06-D3(BJ)": [-6.2, -1.7, 1.3], "ωB97M-V": [-8.8, -3.8, -0.5], "spread": [7.3, 5.9, 5.0]}}}, "other_reactions": [{"equation": "O–H* + HfCl₄ → O–HfCl₃* + HCl", "doubts": ["Some of these results are doubtful; see the notes after them."], "r²SCAN+rVV10": {"reaction_energy_with_the_by_product_in_the_gas_eV": -0.07}, "notes_on_the_results": {"doubts": ["Its saddle wasn't followed down to the reactants and the products.", "In DFT its products didn't keep the equation's bonds while they lay together on the surface, so only their energy apart is given.", "Other bonds changed too, or an inhibitor was pushed up, and the energies include that."]}}], "notes_on_the_results": {"doubts": ["A proton of the surface has already moved in the bound state, from which no path was searched, so a barrier from it is an upper limit, and a rate that waits on it a lower one.", "Other bonds changed too, or an inhibitor was pushed up, and the energies include that."]}}}, "precursor_on_a_layer_with_one_molecule_missing": {"TaN(100)": {"not_searched": ["The products of scission of its Hf–Cl bond didn't keep their bonds as DFT relaxed them."], "whole_molecule": {"held_by": "no bond or hydrogen bond, going by distances", "shortest_distances_Å": {"its Cl to an inhibitor's H": 2.59}, "height_of_its_Hf_above_the_undisturbed_layer's_highest_heavy_atom_Å": 0.6, "bader_charge_of_the_bound_molecule_e": -0.09, "binding_energy_eV": {"r²SCAN+rVV10": -0.52, "rev-vdW-DF2": -0.48, "optB88-vdW": -0.74, "spread": "0.26 eV (50%)"}, "vibrations": "estimated", "desorption": {"log10_prefactor_per_second_at_250_C": 16.5, "log10_rate_constant_per_second": {"r²SCAN+rVV10": [11.6, 12.6, "at once"], "rev-vdW-DF2": [12.1, 13.0, "at once"], "optB88-vdW": [9.0, 10.4, 11.4], "spread": [3.1, 2.6, null]}}}, "notes_on_the_results": {"doubts": ["The search met a form of the layer that lies 0.19 eV below the one that it was given, and its energies count from that."]}}, "SiO₂": {"whole_molecule": {"held_by": "bonding of its Hf to an inhibitor's O, hydrogen bonding of its Cl to an inhibitor's H and hydrogen bonding of its Cl to the face's H", "shortest_distances_Å": {"its Cl to an inhibitor's H": 2.13, "its Hf to an inhibitor's O": 2.1}, "height_of_its_Hf_above_the_undisturbed_layer's_highest_heavy_atom_Å": -3.0, "bader_charge_of_the_bound_molecule_e": -0.1, "binding_energy_eV": {"r²SCAN+rVV10": -2.31, "rev-vdW-DF2": -1.99, "optB88-vdW": -2.47, "HSE06-D3(BJ)": -2.4, "ωB97M-V": -2.63, "spread": "0.64 eV (28%)"}, "vibrations": "estimated", "desorption": {"log10_prefactor_per_second_at_250_C": 18.0, "log10_rate_constant_per_second": {"r²SCAN+rVV10": [-9.6, -4.3, -0.8], "rev-vdW-DF2": [-5.8, -1.3, 1.8], "optB88-vdW": [-11.6, -5.9, -2.1], "HSE06-D3(BJ)": [-10.7, -5.2, -1.5], "ωB97M-V": [-13.4, -7.4, -3.3], "spread": [7.6, 6.1, 5.1]}}}, "other_reactions": [{"equation": "O–H* + HfCl₄ → O–HfCl₃* + HCl", "r²SCAN+rVV10": {"reaction_energy_with_the_by_product_in_the_gas_eV": -0.95}}]}}, "comparison": {"about": "These are calculated steps on ideal slabs, and no forecast of whether or where a film grows, even where the methods agree. A rule that we built on such steps called 22 of 50 published cases of selective deposition rightly (44%), where always saying “no selectivity” gets 25. What follows comes from the same states as the rates above. The precursor's uptake is how often an empty site gains it for at least a second. Where the bound molecule stays that long, every collision is assumed to count, less any that a calculated saddle before that state turns back. Otherwise it's the collisions times the chance of its likeliest reaction that leaves its central atom there. It has a range where a product can fall back or carry that atom off, or where the whole molecule, if it ignored its neighbours, would fill most sites but leaves within a second, as the further step that uses that state up takes a second or no time. Where r²SCAN+rVV10 has a by-product leave within that second, its calculated exit is the further step, and gives no range. By our own criterion the inhibitor stays where a lone molecule takes the layer's form within 100 s at 100 Pa, and then can't return to the gas within a second. A form that loses an H to a metal, or an acidic one to a bare metallic nitride's N or a metal's adsorbed O (whose hop to the metal is assumed), stays instead unless it's over 0.2 eV uphill in free energy, with that H adsorbed or gone as H₂ at 0.1 Pa, and always where we lack the H's energy. The layer is then taken to be complete, unless heat removes one of its molecules, or takes one over the top of a scission on a metal (other than a β hydrogen's), within a second, which may only thin it, and the precursor then has no rate. Nor has it where a form that wouldn't last crosses such a top, or loses one of two fragments other than H, sooner than it returns to the gas. Otherwise, where no form stays the surface is taken to be clean, though a few molecules may still break there, and where only another form does, whose layer wasn't calculated, the precursor has no rate. A layer is full by our own cut-off on what a further molecule gains, and a missing molecule's site is as it was before the inhibitor came. Further bonds, cross-links and reactions of a molecule's leftover ligands are left out, and only a few sorts of loss were searched. A form that has given off a by-product is assumed not to return, though on a hydroxylated oxide it might, by taking a neighbouring OH's proton.", "the_inhibitor's_fate": {"TaN(100)": {"note": "These leave out a possible way of decomposing, which wasn't searched.", "r²SCAN+rVV10": ["stays", "stays", "stays"], "rev-vdW-DF2": ["stays", "stays", "stays"], "optB88-vdW": ["stays", "stays", "stays"]}, "SiO₂": {"r²SCAN+rVV10": ["stays", "stays", "stays"], "rev-vdW-DF2": ["stays", "stays", "stays"], "optB88-vdW": ["stays", "stays", "stays"], "HSE06-D3(BJ)": ["stays", "stays", "stays"], "ωB97M-V": ["stays", "stays", "stays"]}}, "log10_of_the_precursor's_uptake_on_TaN(100)_over_that_on_SiO₂": {"without the inhibitor": {"r²SCAN+rVV10": [0.0, 0.0, 0.0], "rev-vdW-DF2": [0.1, 0.4, 1.0], "optB88-vdW": [0.0, 0.0, 0.1], "spread": [0.1, 0.4, 1.0]}}, "at_250_C": {"the inhibitor": "By r²SCAN+rVV10, on TaN(100) the inhibitor stays, and on SiO₂ it stays. On TaN(100) the layer may decompose far sooner than calculated, by a scission that wasn't searched.", "without the inhibitor": "By r²SCAN+rVV10, on TaN(100) the precursor binds by 4.2 eV and stays, and is assumed to be taken up at every collision, which is an upper limit, as any barrier on its way in is left out. On SiO₂ the precursor is taken up by reacting (O–H* + HfCl₄ → O–HfCl₃* + HCl), at about 10^4 s⁻¹. Its calculated uptake is within tenfold on the two by all 3 methods. It's over 1 s⁻¹ on both by all 3 methods."}}, "run_times": {"about": "Measured hours of all the calculations that this pair draws on, most of which other records share. A card is a GPU.", "programs": ["dft", "dft", "PET-MAD-S 1.6.0", "simple-dftd3 1.7"], "r²SCAN+rVV10": {"core_hours": 6472.1}, "rev-vdW-DF2": {"core_hours": 326.45}, "optB88-vdW": {"core_hours": 383.9}, "HSE06-D3(BJ)": {"core_hours": 2.61, "card_hours": 0.23}, "ωB97M-V": {"core_hours": 3.66, "card_hours": 0.49}, "searches, and other runs": {"core_hours": 1443.74, "card_hours": 0.27}}}